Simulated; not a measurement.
{"formula": "TlOsF6", "space_group": "R-3m", "property": "relaxed structure and formation energy", "method": {"name": "r²SCAN", "program": "our DFT code", "known_error": "On oxides and halides in our tests, it missed measured formation enthalpies by 0.07 eV per atom and volumes by 1% on average. Its competing phases and elements may have used any of our builds. Put on one zero, their energies agreed within 0.13 meV per atom in nine of ten, but about one magnetic run in fifty ended in another state."}, "notes": ["A learned potential took the relaxation's first steps, and DFT finished it. No distortion of lower symmetry was looked for, except any that an order of spins or orbitals brings, so the crystal may be unstable against one.", "The values with spin–orbit coupling rest on a further run, with no atom moved and the spins started along c. All the others leave it out. In our tests on six compounds, our DFT code and VASP differed by 0.01 eV per atom on average in the coupling's effect on the formation energy.", "The hull is built from a list of measured and predicted phases of these elements, in the same method. Most of those were relaxed by a learned potential and then loosely by DFT, which in a few left the potential's cell as it was.", "In our tests the cohesive energies of 22 transition metals missed by 0.4 eV per atom on average, and a compound carries its elements' errors in proportion.", "Without spin–orbit coupling, which lowers free atoms of Tl, Pb, Bi and Po, the cohesive energy is too high.", "The formation energy is relative to hcp Tl, hcp Os and F₂ molecules.", "Its gap is called direct or indirect in the zone of the magnetic cell, which is twice as large as the crystal's primitive cell and folds its bands.", "With spin–orbit coupling a gap in r²SCAN is usually too narrow, so it needn't be nearer the real one than the gap without.", "The magnetic orders were compared without spin–orbit coupling, which is strong on Os, and can change which is lowest.", "r²SCAN can choose the wrong magnetic order, or give one to a crystal that really has none."], "caution": "Some of these results are doubtful; see the notes after them.", "structure": {"cell": {"a": 5.524, "c": 15.351}, "sites": [["Tl", "3a", 0, 0, 0], ["Os", "3b", 0, 0, 0.5], ["F", "18h", 0.1601, 0.8399, 0.4281]], "relaxed_in": "r²SCAN", "before_relaxation": {"source": "a calculated one from the Alexandria database", "space_group": "R-3m", "cell": {"a": 5.653, "c": 15.794}, "sites": [["Tl", "3a", 0, 0, 0], ["Os", "3b", 0, 0, 0.5], ["F", "18h", 0.1585, 0.8415, 0.4288]]}}, "values": {"formation_energy_eV_per_atom": -2.076, "energy_above_hull_meV_per_atom": 30, "cohesive_energy_eV_per_atom": 4.01, "band_gap_eV": 2.09, "gap_is_direct": false, "least_direct_gap_eV": 2.15, "density_g_per_cm3": 6.25, "volume_Å3_per_atom": 16.9, "magnetic_order": "antiferromagnetic", "kind_of_order_is_decided_in_this_method": true, "net_moment_μB_per_formula_unit": 0.0, "formation_energy_with_spin_orbit_eV_per_atom": -2.051, "band_gap_with_spin_orbit_eV": 1.71, "dimensions_of_bonding": 3, "is_polar": false, "nearest_neighbours_Å": {"Os–F": 1.89, "Tl–F": 3.12}, "neighbours": {"Tl": "12 F at 3.12 Å", "Os": "6 F at 1.89 Å [OsF₆ octahedron]", "F": "1 Os at 1.89 Å and 2 Tl at 3.12 Å"}, "lowest_mixture_of_other_formulas": [{"formula": "TlOs2F11", "space_group": "Ibam", "share_of_atoms": 0.729, "formation_energy_eV_per_atom": -2.021, "structure_is_from": "Alexandria"}, {"formula": "Tl2OsF6", "space_group": "P-3m1", "share_of_atoms": 0.188, "formation_energy_eV_per_atom": -1.99, "structure_is_from": "Alexandria"}, {"formula": "Tl3F5", "space_group": "Pnma", "share_of_atoms": 0.083, "formation_energy_eV_per_atom": -2.007, "structure_is_from": "Alexandria"}], "energy_above_that_mixture_meV_per_atom": -62}, "notes_on_the_results": {"notes": ["Through its 12 F, Tl shares edges with 6 Tl and 6 Os. Through its 6 F, Os shares edges with 6 Tl.", "The crystal lies 30 meV per atom above another structure of this formula, one from our own calculations in space group R-3. That structure has a formation energy of −2.106 eV per atom and 15.8 Å³ per atom, and is listed with 8 atoms in its primitive cell. On its own mesh of k-points, that structure's gap is 1.9 eV in r²SCAN (a full calculation may find another magnetic order, and a gap that differs by about 1 eV).", "The relaxed crystal is itself among the listed phases, one from Alexandria.", "Without a U, the gap in r²SCAN of a compound with moments on an open d shell can be several times too narrow."]}, "run_times": {"relaxation_and_ground_state": ["The learned potential PET-MAD, first guess at the structure, which DFT may not use (8 atoms): 11 s on 4 vCPUs (AMD EPYC).", "Our DFT code, r²SCAN single point, 6 runs: from 4 s (8 atoms, 4×4×4 k-mesh, light settings) to 9 s (16 atoms, 32 k-points, spin-polarised, light settings) on 4 vCPUs (AMD EPYC), summing to 40 s.", "Our DFT code, r²SCAN relaxation (8 atoms, 108 k-points, spin-polarised, 6 steps): 13 s on 4 vCPUs (AMD EPYC).", "Our DFT code, r²SCAN relaxation, 3 runs (spin-polarised): from 9 s (8 atoms, 320 k-points, 5 steps) to 16 s (16 atoms, 200 k-points, 2 steps) on 16 vCPUs (AMD EPYC), summing to 40 s.", "Our DFT code, r²SCAN single point with band energies, 2 runs (16 atoms, 200 k-points, spin-polarised): 19 s (bands at 87 k-points) and 19 s (bands at 63 k-points) on 16 vCPUs (AMD EPYC).", "Our DFT code, r²SCAN single point with band energies (16 atoms, 24 k-points, bands at 11 k-points, spin-polarised): 12 s on 4 vCPUs (AMD EPYC).", "Our DFT code, r²SCAN+SOC single point with band energies, 2 runs (16 atoms, 24 k-points): 15 s (bands at 11 k-points) and 16 s (with a search for the band edges over many further k-points) on 16 vCPUs (AMD EPYC).", "Together these used 34 vCPU-minutes."]}}